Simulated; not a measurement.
{"formula": "Na2PuSbSe4", "space_group": "P2/m", "property": "relaxed structure and formation energy", "method": {"name": "r²SCAN+rVV10", "program": "dft", "known_error": "On compounds of Pa to Cm in our tests, with or without rVV10, it missed over 50 measured formation enthalpies by 0.07 to 0.08 eV per atom and 147 volumes by 2.2% on average."}, "notes": ["A learned potential took the relaxation's first steps, and DFT finished it. No distortion of lower symmetry was looked for, except any that an order of spins or orbitals brings, so the crystal may be unstable against one.", "The hull is built from a list of measured and predicted phases of these elements, in the same method. Most of those were relaxed by a learned potential and then loosely by DFT, which in a few left the potential's cell as it was.", "In our tests the cohesive energies of Th to Cm missed by up to 1 eV per atom.", "The density takes Pu's mass number as 244.", "A label such as Na1 counts that element's sites, in the structure's order.", "The formation energy is relative to bcc Na, distorted δ-Pu (not its usual form, antiferromagnetic in r²SCAN+rVV10, unlike the real metal), rhombohedral Sb and trigonal Se.", "Our list of phases has no other structure of this formula, so none was compared.", "A partly filled 5f shell has several states in r²SCAN, and a calculation can end in one that is up to 0.1 eV per atom above the lowest, with another gap and another ranking of the magnetic orders.", "The moments on plutonium are the spins alone, without the orbital moment, which opposes the spin and is usually as large or larger. The real moments on plutonium, and their order, may be quite different, or they may vanish. With five 5f electrons plutonium's real moment is about 1 μB at most, and with six it is zero, so a larger spin here doesn't mean a larger real moment.", "Plutonium has no stable isotope, so this crystal is radioactive.", "The calculation leaves out spin–orbit coupling, which may narrow its gap.", "r²SCAN+rVV10 can choose the wrong magnetic order, or give one to a crystal that really has none."], "caution": "Some of these results are doubtful; see the notes after them.", "values": {"formation_energy_eV_per_atom": -1.243, "energy_above_hull_meV_per_atom": 14, "cohesive_energy_eV_per_atom": 3.69, "band_gap_eV": 0.82, "gap_is_direct": false, "least_direct_gap_eV": 0.89, "density_g_per_cm3": 5.82, "volume_Å3_per_atom": 25.93, "magnetic_order": "ferromagnetic", "kind_of_order_is_decided_in_this_method": false, "net_moment_μB_per_formula_unit": 5.0, "dimensions_of_bonding": 3, "is_polar": false, "nearest_neighbours_Å": {"Sb–Se": 2.88, "Pu–Se": 2.91, "Na–Se": 2.99}, "neighbours": {"Na1": "6 Se (4 at 3.02 and 2 at 3.05 Å) [NaSe₆ octahedron]", "Na2": "6 Se (2 at 2.99 and 4 at 3.01 Å) [NaSe₆ octahedron]", "Pu": "6 Se (4 at 2.91 and 2 at 2.94 Å) [PuSe₆ octahedron]", "Sb": "6 Se (2 at 2.88 and 4 at 2.90 Å) [SbSe₆ octahedron]", "Se1": "1 Sb at 2.88 Å, 2 Pu at 2.91 Å and 3 Na (2 at 3.01 and 1 at 3.05 Å)", "Se2": "2 Sb at 2.90 Å, 1 Pu at 2.94 Å and 3 Na (1 at 2.99 and 2 at 3.02 Å)"}, "lowest_mixture_of_other_formulas": [{"formula": "NaPuSe2", "space_group": "R-3m", "share_of_atoms": 0.5, "formation_energy_eV_per_atom": -1.763, "structure_is_by_analogy": true}, {"formula": "NaSbSe2", "space_group": "C2/c", "share_of_atoms": 0.5, "formation_energy_eV_per_atom": -0.751, "structure_is_by_analogy": true}], "energy_above_that_mixture_meV_per_atom": 14}, "structure": {"cell": {"a": 7.262, "b": 4.163, "c": 7.273, "beta": 109.34}, "sites": [["Na", "1a", 0, 0, 0], ["Na", "1e", 0.5, 0.5, 0], ["Pu", "1f", 0, 0.5, 0.5], ["Sb", "1g", 0.5, 0, 0.5], ["Se", "2m", 0.2492, 0, 0.7352], ["Se", "2n", 0.2583, 0.5, 0.2625]], "relaxed_in": "r²SCAN+rVV10", "before_relaxation": {"source": "a calculated one from the Alexandria database", "space_group": "P2/m", "cell": {"a": 7.31, "b": 4.198, "c": 7.39, "beta": 109.32}, "sites": [["Na", "1a", 0, 0, 0], ["Na", "1e", 0.5, 0.5, 0], ["Pu", "1f", 0, 0.5, 0.5], ["Sb", "1g", 0.5, 0, 0.5], ["Se", "2m", 0.2443, 0, 0.7295], ["Se", "2n", 0.257, 0.5, 0.2679]]}}, "notes_on_the_results": {"notes": ["Through its 6 Se, Na1 shares edges with 6 Na, 4 Pu and 2 Sb, and corners with 6 Sb. Through its 6 Se, Na2 shares edges with 6 Na, 2 Pu and 4 Sb, and corners with 6 Pu. Through its 6 Se, Pu shares edges with 6 Na, 2 Pu and 4 Sb, and corners with 6 Na. Through its 6 Se, Sb shares edges with 6 Na, 4 Pu and 2 Sb, and corners with 6 Na.", "The magnetic order is undecided, since the lowest states are too close to rank with confidence.", "The gap depends on the order: in r²SCAN+rVV10 and on the same k-points, another state, with opposed spins and no net moment, has a gap that is 0.09 eV wider.", "The band gap is indirect, from the zone-boundary point k = (0.5, 0, 0) to a point near k = (0.5, 0.33, −0.5). Both edges of the gap belong to the majority spin. The least direct gap within one spin lies at a point near k = (0.2, 0.5, −0.05). r²SCAN puts the filled 5f levels of plutonium too high and the empty ones too low, so the real gap may be much wider than r²SCAN's. Here k is in the reciprocal axes of the conventional cell.", "Its bands and formation energy have no values with spin–orbit coupling, since the further runs for that didn't find the crystal's gap again, even without the coupling. In r²SCAN+rVV10 their gaps are 0.47 eV with it and 0.52 eV without it, on their own k-mesh."]}, "run_times": {"relaxation_and_ground_state": ["The learned potential PET-OMat, first guess at the structure, which DFT may not use (8 atoms): 6 s on 4 vCPUs (AMD EPYC).", "r²SCAN+rVV10 single point, 9 runs (8 atoms, spin-polarised): from 64 s (48 k-points) to 2.2 min (60 k-points, light settings) on 4 vCPUs (Intel Xeon), summing to 12 min.", "r²SCAN+rVV10 single point, 14 runs (spin-polarised): from 21 s (16 atoms, 30 k-points, light settings) to 7.0 min (16 atoms, 120 k-points) on 16 vCPUs (Intel Xeon), summing to 26 min.", "r²SCAN+rVV10 relaxation, 5 runs (spin-polarised): from 76 s (8 atoms, 96 k-points, 6 steps) to 7.2 min (16 atoms, 48 k-points, 5 steps) on 16 vCPUs (Intel Xeon), summing to 17 min.", "r²SCAN+rVV10 single point with band energies, 2 runs (8 atoms, 224 k-points, spin-polarised): 77 s (bands at 194 k-points) and 80 s (bands at 53 k-points) on 16 vCPUs (Intel Xeon).", "r²SCAN+rVV10 single point with band energies (8 atoms, 54 k-points, bands at 17 k-points, spin-polarised): 90 s on 4 vCPUs (Intel Xeon).", "r²SCAN+rVV10+SOC single point with band energies, 2 runs (8 atoms, 54 k-points): 2.5 min (bands at 17 k-points) and 6.6 min (with a search for the band edges over many further k-points) on 16 vCPUs (Intel Xeon).", "Together these used 16 vCPU-hours."]}}